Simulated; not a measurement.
{"formula": "CsP5", "space_group": "Pmc2_1", "property": "band gap under pressure", "method": {"name": "r²SCAN+rVV10, from cells of slightly less and more volume with the shape and atoms relaxed, at 0 K", "program": "dft", "known_error": "In our tests of r²SCAN on nine mostly stiff crystals without moments, the gap's dE/d ln V was on average 1.0 eV from the measured one and its dE/dP 7 meV per GPa, though a soft crystal's error per GPa can be many times that."}, "notes": ["The remaining notes are on the crystal's structure and ground state.", "The gap in r²SCAN+rVV10 is typically 20 to 30% too narrow, by our tests."], "caution": "Some of these results are doubtful; see the notes after them.", "values": {"gap_slope_with_pressure_meV_per_GPa": -1.1, "gap_slope_with_log_volume_eV": 0.03, "least_direct_gap_slope_with_log_volume_eV": -0.39, "hydrostatic_bulk_modulus_GPa": 23.2}, "structure": {"cell": {"a": 6.565, "b": 7.801, "c": 12.516}, "sites": [["Cs", "2a", 0, -0.0001, 0], ["Cs", "2b", 0.5, 0.1655, 0.337], ["P", "2a", 0, 0.3603, 0.2809], ["P", "2a", 0, 0.3742, 0.8278], ["P", "2a", 0, 0.4048, 0.112], ["P", "2b", 0.5, 0.2279, 0.9735], ["P", "2b", 0.5, 0.3808, 0.8267], ["P", "2b", 0.5, 0.4065, 0.1037], ["P", "4c", 0.2456, 0.4069, 0.5788], ["P", "4c", 0.2488, 0.255, 0.7336]], "relaxed_in": "r²SCAN+rVV10", "starting_structure": "a calculated one from the Open Quantum Materials Database"}, "ground_state": {"method": "r²SCAN+rVV10", "program": "dft", "energy_above_hull_meV_per_atom": 0, "band_gap_eV": 1.62, "magnetic_order": "none"}, "notes_on_the_results": {"notes": ["With 2% less and more volume (steps of 0.02 in ln V), and the shape and atoms relaxed, the pressure changes by +0.49 and −0.44 GPa, which is a bulk modulus of 23.2 GPa. Each 1% of volume changes a by 0.15%, b by 0.42% and c by 0.43%.", "The r²SCAN+rVV10 gap changes by −1 meV when squeezed and by 0 meV when stretched, so dE/d ln V is 0.03 eV and dE/dP is −1.1 meV per GPa.", "The least direct gap changes by +9 meV when squeezed and by −7 meV when stretched, so its dE/d ln V is −0.39 eV and its dE/dP is 16.7 meV per GPa.", "A slope of under 1 eV in the volume is within the method's error, so even its sign is unsure.", "The remaining notes are on the crystal's structure and ground state.", "Learned potentials relaxed some other structures of this formula and put them higher, and DFT didn't calculate them, so one may still be lower."]}, "run_times": {"this_property": ["r²SCAN+rVV10 relaxation in a fixed cell, 6 runs (24 atoms, 72 k-points): from 20 s (1 step) to 72 s (6 steps) on 16 vCPUs (Intel Xeon), summing to 4.3 min.", "r²SCAN+rVV10 single point with band energies, 3 runs (24 atoms, 18 k-points): from 18 s (bands at 35 k-points) to 30 s (bands at 36 k-points) on 16 vCPUs (Intel Xeon), summing to 72 s.", "Together these used 88 vCPU-minutes."]}}